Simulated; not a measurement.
{"formula": "Rb2MgU2Se6", "space_group": "C2/m", "property": "band gap", "method": {"name": "HSE06, without phonons or spin–orbit coupling", "program": "dft", "known_error": "We have no test on such magnets, and in our tests on four magnetic dioxides of actinides HSE06 missed the measured gap by 0.3 eV on average."}, "notes": ["HSE06 with spin–orbit coupling isn't set up here for magnets.", "Spin–orbit coupling, which is left out, splits a partly filled f shell, and may change this gap markedly.", "The remaining notes are on the crystal's structure and ground state.", "A partly filled 5f shell has several states in r²SCAN, and a calculation can end in one that is up to 0.1 eV per atom above the lowest, with another gap and another ranking of the magnetic orders.", "The ground state's moments on uranium are the spins alone, without the orbital moments that spin–orbit coupling brings. The real moments on uranium, and their order, may be quite different, or they may vanish.", "r²SCAN puts the filled 5f levels of uranium too high and the empty ones too low, which can close a gap, and then makes its magnetic order unreliable.", "The ground state's two gaps alone don't show whether spin–orbit coupling has inverted the bands.", "r²SCAN+rVV10 can give a metal moments that are too large, or that the real one lacks, and can choose the wrong order."], "caution": "Some of these results are doubtful; see the notes after them.", "structure": {"cell": {"a": 7.113, "b": 12.3, "c": 8.396, "beta": 106.25}, "sites": [["Rb", "4g", 0, 0.165, 0], ["Mg", "2c", 0, 0, 0.5], ["U", "4h", 0, 0.3336, 0.5], ["Se", "4i", 0.267, 0, 0.3101], ["Se", "8j", 0.2299, 0.1663, 0.6926]], "relaxed_in": "r²SCAN+rVV10", "starting_structure": "a calculated one from the Alexandria database"}, "values": {"band_gap_eV": 2.05, "gap_type": "direct", "valence_top_at": "Γ", "conduction_bottom_at": "Γ", "least_direct_gap_eV": 2.05, "band_gap_with_spin_orbit_eV": null}, "ground_state": {"method": "r²SCAN+rVV10", "program": "dft", "energy_above_hull_meV_per_atom": 18, "band_gap_eV": 0.0, "band_gap_with_spin_orbit_eV": 0.07, "magnetic_order": "ferromagnetic", "kind_of_order_is_decided_in_this_method": false}, "notes_on_the_results": {"notes": ["Both edges belong to the majority spin.", "HSE06's state is the lower of two that were found with the d or f orbitals filled differently, by 58 meV per atom.", "The structure was relaxed as a metal's, since r²SCAN+rVV10 leaves it no gap.", "The remaining notes are on the crystal's structure and ground state.", "The magnetic order is undecided, since the lowest states are too close to rank with confidence."]}, "run_times": {"this_property": ["HSE06 single point with band energies (11 atoms, 48 k-points, bands at 11 k-points, spin-polarised): 13 min on 16 vCPUs (Intel Xeon).", "HSE06 single point with band energies (11 atoms, 48 k-points, bands at 11 k-points, spin-polarised): 22 min on 32 vCPUs (Intel Xeon).", "PBEsol+U single point, 2 runs (11 atoms, 8 k-points, spin-polarised): 13 s to 1.7 min each on 4 vCPUs (Intel Xeon).", "PBEsol+U search for the lowest filling of the orbitals (11 atoms, 8 k-points, spin-polarised, light settings): 1.7 min on 4 vCPUs (Intel Xeon).", "Together these used 16 vCPU-hours."]}}